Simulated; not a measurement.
{"formula": "Y2Ni2Ag3", "space_group": "Cmmm", "property": "Bader charges", "method": {"name": "r²SCAN, with Bader's analysis of the density", "program": "our DFT code", "known_error": "In our tests on over 100 crystals, our DFT code's and VASP's mean charges of an element differed by 0.01 e in the median, and by about 0.3 e at most, in perchlorates, where our DFT code's match a calculation with all the electrons."}, "notes": ["Sites are numbered by element in the order of the structure's list, and are given only where an element's atoms differ by 0.05 e or more.", "A Bader charge is not an oxidation state: in a salt it's usually smaller, and in an alloy it also counts how the atoms share the space.", "Our own script averages the atoms' charges, and gives any maximum of the density on a bond between two like atoms of a non-metal or metalloid to those atoms.", "Electrons between the atoms, as in an electride, count as an atom's unless the density has a maximum there."], "structure": {"cell": {"a": 3.77, "b": 19.295, "c": 3.631}, "sites": [["Y", "4i", 0, 0.164, 0], ["Ni", "4j", 0, 0.2864, 0.5], ["Ag", "2a", 0, 0, 0], ["Ag", "4j", 0, 0.4286, 0.5]], "relaxed_in": "r²SCAN", "starting_structure": "a calculated one from the Alexandria database"}, "values": {"mean_charges_e": {"Y": 1.64, "Ni": -1.01, "Ag": -0.42}, "charges_of_unlike_sites_e": {"Ag1": -0.21, "Ag2": -0.53}, "mean_basin_volumes_Å3": {"Y": 15.2, "Ni": 18.1, "Ag": 21.8}}, "ground_state": {"method": "r²SCAN", "program": "our DFT code", "energy_above_hull_meV_per_atom": 40, "magnetic_order": "none"}, "run_times": {"this_property": ["Our DFT code, r²SCAN single point with Bader charges (7 atoms, 720 k-points): 32 s on 4 vCPUs (AMD EPYC)."]}}